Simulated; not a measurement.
{"formula": "YFe3", "space_group": "R-3m", "property": "relaxed structure and ground state", "method": {"name": "PBEsol", "program": "dft", "in_general": "The crystal is relaxed with density functional theory in a plane-wave PAW code, using PBEsol, a GGA functional, with spin. DFT starts from a learned potential's guess (PET-MAD or PET-OMat) where that lies near the starting structure, and from the starting structure too where the guess goes far. A few collinear magnetic orders are tried wherever a moment survives, and the relaxation keeps the starting symmetry unless such an order lowers it. All this is at 0 K, for perfectly ordered crystals, without zero-point energy, spin–orbit coupling, a Hubbard U or long-range dispersion forces."}, "values": {"volume_Å3_per_atom": 14.23, "density_g_per_cm3": 7.48, "formation_energy_eV_per_atom": -0.042, "band_gap_eV": 0.0, "magnetic_order": "ferromagnetic", "net_spin_moment_μB_per_formula_unit": 4.86, "largest_atomic_spin_moment_μB": 1.96}, "structure": {"cell": {"a": 4.982, "c": 23.826}, "sites": [["Y", "3a", 0, 0, 0], ["Y", "6c", 0, 0, 0.1419], ["Fe", "3b", 0, 0, 0.5], ["Fe", "6c", 0, 0, 0.3327], ["Fe", "18h", 0.1666, 0.8334, 0.4143]], "relaxed_in": "PBEsol", "starting_structure": "a calculated one from the Materials Project", "before_relaxation": {"space_group": "R-3m", "cell": {"a": 5.147, "c": 24.315}, "sites": [["Y", "3a", 0, 0, 0], ["Y", "6c", 0, 0, 0.142], ["Fe", "3b", 0, 0, 0.5], ["Fe", "6c", 0, 0, 0.3326], ["Fe", "18h", 0.166, 0.834, 0.4143]]}}, "notes_on_the_results": {"notes": ["Relaxed YFe₃: space group R-3m, 12 atoms in the primitive cell, 14.23 Å³ per atom, 7.48 g/cm³", "Neighbours: Y1 has 18 Fe (6 at 2.88 and 12 at 3.15 Å) and 2 Y at 3.38 Å. Y2 has 12 Fe (6 at 2.88, 3 at 2.94 and 3 at 3.00 Å) and 4 Y (3 at 3.11 and 1 at 3.38 Å). Fe1 has 6 Fe at 2.50 Å and 6 Y at 2.94 Å [icosahedron]. Fe2 has 9 Fe (3 at 2.39, 3 at 2.42 and 3 at 2.88 Å) and 3 Y at 2.88 Å. Fe3 has 7 Fe at 2.39 to 2.50 Å and 5 Y (2 at 2.88, 1 at 3.00 and 2 at 3.15 Å) [icosahedron].", "Formation energy: −0.042 eV per atom, from hcp Y (space group P6_3/mmc) and hcp Fe (space group P6_3/mmc, antiferromagnetic in PBEsol, unlike the real metal; PBEsol puts this form 37 meV per atom lower than bcc Fe).", "Magnetism: ferromagnetic, with a net moment of 4.86 μB per formula unit (μ₀M = 0.995 T). The moments within atomic spheres, whose radii are about 0.4 of each atom's shortest bond and so grow with it, are Y1 −0.16, Y2 −0.23, Fe1 1.75, Fe2 1.96, Fe3 1.72 μB.", "This is the lowest state found from 19 collinear starts. On the structure relaxed from parallel spins, rougher runs with fewer k-points give the states these energies in meV per Fe, by the share of pairs that are opposed: parallel, 0; none of Fe2–Fe3 at 2.39 Å, all at 2.42 Å and none of Fe1–Fe3 at 2.50 Å, +43; half of Fe2–Fe3 at 2.39 Å, half at 2.42 Å and half of Fe1–Fe3 at 2.50 Å, +49; all of Fe2–Fe3 at 2.39 Å, none at 2.42 Å and none of Fe1–Fe3 at 2.50 Å, +56. With each relaxed and with the full k-points, the best other state (half of Fe2–Fe3 at 2.39 Å, half at 2.42 Å and none of Fe1–Fe3 at 2.50 Å) lies 19.0 meV per Fe higher. The list leaves out further states, from +67 up.", "Band gap (PBEsol): none, so it is a metal. The density of states at the Fermi level, averaged over about 0.1 eV, is 0.88 per eV per atom. Its spin polarisation is 3%, in favour of the majority spin."]}, "run_times": {"this_calculation": ["PBEsol single point, 12 runs: from 6 s (12 atoms, 64 k-points, spin-polarised) to 21 s (24 atoms, 98 k-points, spin-polarised, light settings) on 4 vCPUs (AMD EPYC), summing to 2.7 min.", "PBEsol relaxation, 3 runs (256 k-points, spin-polarised): from 30 s (12 atoms, 9 steps) to 33 s (24 atoms, 7 steps) on 16 vCPUs, summing to 93 s.", "PBEsol single point, 8 runs (spin-polarised, light settings): from 13 s to 6.6 min (both of those: 12 atoms, 196 k-points) on 4 vCPUs (AMD EPYC), summing to 14 min.", "PBEsol single point, 4 runs (spin-polarised): from 38 s (24 atoms, 128 k-points, light settings) to 8.3 min (24 atoms, 256 k-points) on 16 vCPUs, summing to 12 min.", "PBEsol single point, with its SCF unconverged (12 atoms, 196 k-points, spin-polarised, light settings): 4.4 min on 4 vCPUs (AMD EPYC).", "PBEsol relaxation (24 atoms, 128 k-points, spin-polarised, 7 steps): 7.3 min on 16 vCPUs (Intel Xeon).", "PBEsol single point with band energies (12 atoms, 500 k-points, bands at 150 k-points, spin-polarised): 17 s on 16 vCPUs (AMD EPYC).", "Together these used 7.2 vCPU-hours."]}}